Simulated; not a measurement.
{"formula": "TmNiSb", "space_group": "F-43m", "property": "refractive index and optical absorption", "method": {"name": "r²SCAN by independent particles, moved to HSE06's gap, without excitons, local fields, phonons or spin–orbit coupling", "program": "our DFT code"}, "notes": ["The 4f electrons of Tm are held in the core, so every transition from or to them is missing, and the real crystal can absorb light below these onsets.", "The onsets share the error of HSE06's gap. In our tests on eight compounds of Cr, Fe, Co or Ni without moments, HSE06's gap was always wider than the measured one, by 0.5 to 2.3 eV, about as much as it lay above plain r²SCAN's.", "Coordinates of k are in the reciprocal axes of the conventional cell.", "The remaining notes are on the crystal's structure and ground state.", "Tm is calculated as trivalent, with its 4f electrons held in the core, so their moment and levels are left out. Its PAW file is pslibrary's, regenerated with an added f projector that was set by agreement with VASP.", "The ground state's values with spin–orbit coupling are our DFT code's without it, plus the changes that VASP finds in r²SCAN, since our DFT code can't add it with our PAW files that hold 4f electrons in the core."], "caution": "Some of these results are doubtful; see the notes after them.", "structure": {"cell": {"a": 6.247}, "sites": [["Tm", "4a", 0, 0, 0], ["Ni", "4c", 0.25, 0.25, 0.25], ["Sb", "4b", 0.5, 0.5, 0.5]], "relaxed_in": "r²SCAN", "starting_structure": "a measured one from the Crystallography Open Database"}, "values": {"refractive_index_at_long_wavelengths": 3.95, "electronic_permittivity": 15.6, "refractive_index_at_589_nm": 4.8, "abbe_number": null, "onset_of_direct_absorption_at_1_per_μm_eV": 1.52, "onset_above_band_gap_eV": 1.12, "onset_of_direct_absorption_at_10_per_μm_eV": 1.57, "direct_absorption_at_589_nm_per_μm": 43, "efficiency_of_an_ideal_solar_cell_0.5_μm_thick_by_direct_absorption_percent": 3.6}, "ground_state": {"method": "r²SCAN", "program": "our DFT code", "energy_above_hull_meV_per_atom": 0, "magnetic_order_without_4f_moments": "none"}, "notes_on_the_results": {"notes": ["Every transition is moved up by 0.21 eV, which makes the least direct gap 1.52 eV, as in HSE06. The band gap in HSE06 is 0.40 eV, and without phonons nothing is absorbed between the two.", "The transition across r²SCAN's least direct gap, at a point near k = (0.15, 0.05, 0), is allowed: its Kane energy 2|p|²/m is 1.95 eV, as a mean over polarisations.", "Up to 9 eV, the mean ε₂, smoothed, has peaks of 19 at 2.2 eV and 16 at 4.4 eV.", "Light of 589 nm lies above the direct gap, so the index there is the real part of a complex one, which we haven't tested and which can change fast with the wavelength. The index doesn't rise from 656 nm to 486, where it is 5.02 and 3.89, so it has no Abbe number.", "Sunlight (AM1.5G) offers 66.9 mA/cm² above the band gap of 0.40 eV, of which a film 500 nm thick on a mirror, with no reflection at its front, absorbs 28.3 by direct transitions. With only the radiative loss of a perfect absorber with that gap, a film's efficiency would be 3.6%. With so indirect a gap a real film also absorbs with a phonon's help, as silicon does, and could be far more efficient.", "Spin–orbit coupling, which is left out, narrows the least direct gap by an estimated 0.07 eV, and may move the onsets by as much.", "The remaining notes are on the crystal's structure and ground state.", "Without spin–orbit coupling, a narrow gap in r²SCAN of a compound of Sb, Te, Hg or Tl can be too wide as well as too narrow."], "on_the_method": {"known_error": "We have no test with 4f electrons held in the core, and in our tests on 54 other crystals with direct gaps over 1.2 eV, it missed the refractive index measured below the gap by 3% on average."}}, "run_times": {"this_property": ["Our DFT code, HSE06 single point with band energies (3 atoms, 6×6×6 k-mesh, bands at 1 k-point): 18 s on 16 vCPUs (AMD EPYC).", "Our DFT code, r²SCAN single point with independent-particle optics, 2 runs (3 atoms, 8×8×8 k-mesh): 6 s (1 k-point for the optics, 16 empty bands) and 15 s (23 empty bands) on 4 vCPUs (AMD EPYC).", "Together these used 6.2 vCPU-minutes."]}}